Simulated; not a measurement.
{"material": "amorphous Si₀.₆Hf₀.₄O₂ on InGaAs₂", "family": "amorphous insulators on silicon, germanium and other cubic channels", "design": {"channel": "InGaAs2", "host": "Si", "guest": "Hf", "share": 0.4, "nitrogen": 0}, "what": "one periodic stack of amorphous Si₀.₆Hf₀.₄O₂ and InGaAs₂(001), with two interfaces", "formula": "Ga24Hf20In24As40O112Si30", "method": "A stack is periodic, with two abrupt interfaces on InGaAs₂(001), and has no native oxide, interlayer, hydrogen or fixed charge. Both of the channel's faces end in Ga and In. The insulator has just enough extra anions to take the electrons of the faces' cut bonds. The channel is an unstrained, ordered cell of eight atoms, and not a random alloy. The insulator was melted and quenched between the faces by the learned potential PET-MAD, with every mass set to 25 u, under restraints that keep the channel whole, its back bonds free of anions, the anions apart and the film unpolarised. Then r²SCAN relaxed it for up to about eight steps at one k-point, with the channel's inner planes held, and lined up the two sides by the potentials at their atoms. The insulator's edges are medians over 6 cells of the glass alone, which PET-MAD quenched and r²SCAN relaxed. They are from PBE0 with 1/ε∞ of exact exchange, in one snapshot of PET-MAD's zero-point and 300 K vibrations. The channel's edges are HSE06's at r²SCAN's lattice, with the valence edge raised as spin–orbit coupling raises r²SCAN's. The code is our DFT code, but for the channel's lattice and spin–orbit shift and the glass's ε∞, which are VASP's.", "check_against_measurements": {"summary": "This method failed its check, against internal photoemission from one group on 12 channels and photoemission from seven groups on silicon. Between channels, a change in the insulator's conduction edge over the channel's valence edge was 0.68 eV off (root mean square), where 0.5 was allowed and predicting no change gives 0.70. A change of insulator was 0.69 eV off for electrons, against 0.64, and 0.87 for holes, against 0.92. Without silica, both were about twice as far off as predicting no change. Against internal photoemission, the conduction edges of insulators other than silica lay 0.5 eV too low on silicon, on average, and 0.5 eV too high on germanium. Barriers for holes were 0.7 eV too high on average, and Al₂O₃'s and HfO₂'s on silicon 0.9 to 2.3 eV too high. Nine of the alloy channels weren't compared, SiGe among them. The channel's gap, which the barrier for electrons subtracts, is unchecked, as are the density, the permittivity and the bonds.", "properties": {}}, "caveats": ["The potential feels no long-range field, and it sets where the ions near the interface end up, and so the interface's dipole. Melting eight pairs again in r²SCAN moved their mean barriers by up to 0.7 eV, and the standard errors leave that out.", "A stack has a gap if r²SCAN gives it over 0.3 eV at its one k-point. The others are averaged in, and the mean is unsound if they are the majority.", "By our own rule, a cell is partly crystallised if its cations' strongest Bragg peak is over half a perfect crystal's. Glassy ones have 0.15 to 0.4 of it, and some lie between.", "The hybrid's gaps of these glasses can miss those of real films by about 2 eV either way. Silica's is 9.9 eV against a measured 8.9 (Afanas'ev and Stesmans, 2000)."], "this_stack": {"electron_barrier_ev": 3.195, "hole_barrier_ev": 4.265, "r2scan_gap_at_one_k_point_ev": 1.468}, "mean_of_all_stacks": {"electron_barrier_ev": 3.613, "hole_barrier_ev": 3.847, "percent_with_a_gap": 100.0}, "partly_crystallised": false, "strongest_bragg_peak_of_the_cations": 0.2, "mean_atom_of_the_channel_faces": {"bonds_to_insulator_anions": 2.062, "bonds_to_insulator_cations": 0.188, "bonds_along_the_face": 0.0, "share_with_under_four_bonds": 0.062}, "largest_force_left_ev_angstrom": 0.108, "quench_ps": 13.8, "structure_from_learned_potential": {"lattice_angstrom": [[11.782, 0.0, 0.0], [0.0, 11.782, 0.0], [0.0, 0.0, 34.704]], "sites_fractional": [["Ga", 0.9952, 0.0443, 0.4229], ["In", 0.2473, 0.2507, 0.4324], ["Ga", 0.0183, 0.5179, 0.4204], ["In", 0.2033, 0.737, 0.4229], ["Ga", 0.4928, 0.9925, 0.4104], ["In", 0.7992, 0.2633, 0.4306], ["Ga", 0.5215, 0.5222, 0.4235], ["In", 0.7424, 0.7463, 0.4287], ["As", 0.1288, 0.3766, 0.3828], ["As", 0.3831, 0.1416, 0.3818], ["As", 0.0977, 0.8823, 0.3801], ["As", 0.3886, 0.6454, 0.386], ["As", 0.6298, 0.3743, 0.3871], ["As", 0.889, 0.1473, 0.3737], ["As", 0.6244, 0.8701, 0.3788], ["As", 0.8824, 0.6333, 0.3824], ["Ga", 0.0143, 0.2627, 0.3365], ["In", 0.2478, 0.9995, 0.3408], ["Ga", 0.9977, 0.752, 0.3385], ["In", 0.2629, 0.5086, 0.3417], ["Ga", 0.5087, 0.2598, 0.3406], ["In", 0.7552, 0.0052, 0.338], ["Ga", 0.4993, 0.7517, 0.3381], ["In", 0.7513, 0.5003, 0.3409], ["As", 0.1151, 0.125, 0.2971], ["As", 0.385, 0.375, 0.2971], ["As", 0.1151, 0.625, 0.2971], ["As", 0.385, 0.875, 0.2971], ["As", 0.6151, 0.125, 0.2971], ["As", 0.885, 0.375, 0.2971], ["As", 0.6151, 0.625, 0.2971], ["As", 0.885, 0.875, 0.2971], ["Ga", 0.0, 0.0, 0.2546], ["In", 0.25, 0.25, 0.2546], ["Ga", 0.0, 0.5, 0.2546], ["In", 0.25, 0.75, 0.2546], ["Ga", 0.5, 0.0, 0.2546], ["In", 0.75, 0.25, 0.2546], ["Ga", 0.5, 0.5, 0.2546], ["In", 0.75, 0.75, 0.2546], ["As", 0.1151, 0.375, 0.2122], ["As", 0.385, 0.125, 0.2122], ["As", 0.1151, 0.875, 0.2122], ["As", 0.385, 0.625, 0.2122], ["As", 0.6151, 0.375, 0.2122], ["As", 0.885, 0.125, 0.2122], ["As", 0.6151, 0.875, 0.2122], ["As", 0.885, 0.625, 0.2122], ["Ga", 0.0, 0.25, 0.1697], ["In", 0.25, 0.0, 0.1697], ["Ga", 0.0, 0.75, 0.1697], ["In", 0.25, 0.5, 0.1697], ["Ga", 0.5, 0.25, 0.1697], ["In", 0.75, 0.0, 0.1697], ["Ga", 0.5, 0.75, 0.1697], ["In", 0.75, 0.5, 0.1697], ["As", 0.1151, 0.125, 0.1273], ["As", 0.385, 0.375, 0.1273], ["As", 0.1151, 0.625, 0.1273], ["As", 0.385, 0.875, 0.1273], ["As", 0.6151, 0.125, 0.1273], ["As", 0.885, 0.375, 0.1273], ["As", 0.6151, 0.625, 0.1273], ["As", 0.885, 0.875, 0.1273], ["Ga", 0.0005, 0.0039, 0.0849], ["In", 0.2444, 0.2533, 0.0851], ["Ga", 0.9939, 0.5056, 0.0852], ["In", 0.2435, 0.7571, 0.0831], ["Ga", 0.5014, 0.002, 0.085], ["In", 0.7485, 0.2513, 0.0858], ["Ga", 0.4911, 0.5112, 0.0865], ["In", 0.736, 0.7641, 0.0843], ["As", 0.1135, 0.3851, 0.0427], ["As", 0.3759, 0.119, 0.0453], ["As", 0.1129, 0.8893, 0.0402], ["As", 0.3889, 0.6399, 0.0419], ["As", 0.6087, 0.3844, 0.0474], ["As", 0.8801, 0.1261, 0.0424], ["As", 0.6145, 0.8942, 0.0372], ["As", 0.8779, 0.6407, 0.0457], ["Ga", 0.9694, 0.2796, 0.0066], ["In", 0.2593, 0.9978, 0.9947], ["Ga", 0.9801, 0.7738, 0.0017], ["In", 0.261, 0.5047, 0.0034], ["Ga", 0.4808, 0.2613, 0.0122], ["In", 0.7827, 0.985, 0.9932], ["Ga", 0.4722, 0.7941, 0.9967], ["In", 0.7376, 0.5153, 0.0072], ["Si", 0.6688, 0.5783, 0.5005], ["O", 0.217, 0.8857, 0.6271], ["O", 0.7417, 0.1166, 0.6433], ["O", 0.3487, 0.5342, 0.5366], ["O", 0.7306, 0.4992, 0.9419], ["O", 0.3318, 0.2087, 0.6842], ["Hf", 0.3211, 0.1669, 0.5303], ["O", 0.3859, 0.692, 0.8995], ["Si", 0.0201, 0.4012, 0.5639], ["O", 0.4589, 0.9587, 0.4581], ["O", 0.7735, 0.3163, 0.4861], ["Si", 0.1628, 0.6015, 0.8155], ["Si", 0.879, 0.0318, 0.7192], ["O", 0.9064, 0.9958, 0.5441], ["O", 0.4752, 0.4396, 0.7867], ["O", 0.4211, 0.8062, 0.6227], ["O", 0.249, 0.6872, 0.8362], ["Si", 0.5994, 0.436, 0.7671], ["O", 0.2142, 0.3333, 0.6355], ["Si", 0.1675, 0.2344, 0.6066], ["Si", 0.1272, 0.5926, 0.6013], ["Hf", 0.2594, 0.7832, 0.7463], ["Hf", 0.8825, 0.4155, 0.9348], ["Hf", 0.751, 0.3573, 0.8519], ["Si", 0.7486, 0.7132, 0.5692], ["Hf", 0.2857, 0.603, 0.684], ["O", 0.6922, 0.3566, 0.7934], ["Si", 0.6759, 0.8753, 0.712], ["O", 0.3719, 0.3703, 0.9899], ["O", 0.2265, 0.0377, 0.5072], ["O", 0.156, 0.8894, 0.7711], ["O", 0.6938, 0.0834, 0.508], ["Si", 0.1283, 0.2313, 0.7496], ["O", 0.0805, 0.2633, 0.7055], ["O", 0.2959, 0.8751, 0.869], ["Hf", 0.8474, 0.2749, 0.7694], ["O", 0.783, 0.5976, 0.5928], ["O", 0.9248, 0.4175, 0.4474], ["O", 0.8056, 0.2853, 0.9049], ["O", 0.5718, 0.3899, 0.7239], ["O", 0.9626, 0.0751, 0.6858], ["O", 0.0207, 0.9518, 0.4711], ["O", 0.0649, 0.8676, 0.5722], ["Si", 0.6427, 0.2097, 0.6377], ["O", 0.5804, 0.4831, 0.5134], ["Hf", 0.7215, 0.9558, 0.6284], ["O", 0.9268, 0.6367, 0.7345], ["Hf", 0.7674, 0.6024, 0.7183], ["O", 0.3183, 0.7892, 0.6883], ["Hf", 0.3229, 0.4438, 0.762], ["O", 0.6102, 0.2239, 0.593], ["O", 0.1613, 0.7085, 0.9042], ["O", 0.6731, 0.3363, 0.6533], ["O", 0.6755, 0.683, 0.5311], ["O", 0.1859, 0.5572, 0.641], ["O", 0.1877, 0.1735, 0.8622], ["O", 0.6712, 0.5516, 0.7613], ["O", 0.2283, 0.1088, 0.9518], ["O", 0.0125, 0.5286, 0.9136], ["O", 0.1504, 0.0879, 0.4384], ["O", 0.4674, 0.2573, 0.5311], ["O", 0.8797, 0.9189, 0.6152], ["Si", 0.6132, 0.5076, 0.9141], ["Si", 0.0612, 0.6276, 0.7345], ["Si", 0.3231, 0.3328, 0.6644], ["O", 0.8522, 0.4055, 0.7311], ["O", 0.4241, 0.0853, 0.8891], ["O", 0.6202, 0.4137, 0.8802], ["Hf", 0.5601, 0.4452, 0.6708], ["O", 0.2421, 0.2954, 0.7604], ["Si", 0.8643, 0.4165, 0.4902], ["O", 0.4847, 0.0081, 0.8055], ["O", 0.1372, 0.7081, 0.7069], ["O", 0.5406, 0.8456, 0.8842], ["Si", 0.8785, 0.1714, 0.9236], ["O", 0.8518, 0.2417, 0.8264], ["O", 0.7229, 0.7568, 0.7267], ["O", 0.9611, 0.2577, 0.9509], ["O", 0.9541, 0.9609, 0.7494], ["O", 0.9998, 0.6395, 0.6096], ["Si", 0.0712, 0.9949, 0.7723], ["O", 0.1163, 0.6068, 0.4459], ["O", 0.3118, 0.4298, 0.6991], ["Si", 0.427, 0.1088, 0.6862], ["O", 0.8835, 0.1144, 0.4552], ["Hf", 0.2916, 0.172, 0.9055], ["O", 0.2078, 0.6947, 0.5847], ["O", 0.7823, 0.8611, 0.4684], ["O", 0.2249, 0.4858, 0.8053], ["O", 0.445, 0.5971, 0.6664], ["O", 0.8011, 0.5367, 0.4985], ["O", 0.2342, 0.8701, 0.466], ["O", 0.2827, 0.2841, 0.4899], ["Si", 0.5167, 0.7322, 0.9094], ["O", 0.318, 0.6129, 0.743], ["O", 0.4462, 0.7571, 0.5136], ["O", 0.8819, 0.5358, 0.6624], ["O", 0.4435, 0.0776, 0.7316], ["O", 0.632, 0.9964, 0.5841], ["O", 0.7962, 0.0923, 0.9468], ["O", 0.1044, 0.1459, 0.6354], ["O", 0.5457, 0.7389, 0.9547], ["Si", 0.2735, 0.7431, 0.8789], ["Si", 0.4398, 0.3581, 0.948], ["Si", 0.1173, 0.6165, 0.9357], ["O", 0.8611, 0.7815, 0.5564], ["O", 0.6155, 0.8614, 0.6696], ["Si", 0.0199, 0.1862, 0.6689], ["O", 0.2687, 0.1758, 0.5835], ["O", 0.9263, 0.4331, 0.5963], ["O", 0.5257, 0.2563, 0.9612], ["Hf", 0.3755, 0.904, 0.503], ["O", 0.0359, 0.0455, 0.8132], ["O", 0.7847, 0.9527, 0.6986], ["Si", 0.1535, 0.9848, 0.4717], ["O", 0.6069, 0.9386, 0.7451], ["O", 0.3978, 0.8659, 0.7579], ["Si", 0.1903, 0.837, 0.5846], ["O", 0.048, 0.5799, 0.8402], ["O", 0.4231, 0.4418, 0.4528], ["O", 0.2129, 0.5292, 0.948], ["O", 0.8732, 0.8501, 0.9767], ["O", 0.6821, 0.7825, 0.6031], ["Hf", 0.9697, 0.4175, 0.6918], ["O", 0.9535, 0.1215, 0.8896], ["O", 0.5067, 0.4778, 0.9415], ["O", 0.8566, 0.481, 0.8673], ["O", 0.0206, 0.2659, 0.7784], ["O", 0.0792, 0.2819, 0.5747], ["O", 0.5392, 0.1534, 0.6648], ["O", 0.878, 0.4089, 0.9912], ["O", 0.9643, 0.3979, 0.522], ["O", 0.0513, 0.6703, 0.9709], ["Si", 0.481, 0.9748, 0.7605], ["O", 0.0367, 0.3568, 0.8645], ["Hf", 0.5882, 0.1199, 0.5489], ["O", 0.5144, 0.627, 0.5905], ["Si", 0.8922, 0.5534, 0.6154], ["Hf", 0.831, 0.9987, 0.4935], ["O", 0.356, 0.3253, 0.9138], ["O", 0.8194, 0.1396, 0.7404], ["O", 0.2913, 0.8539, 0.5542], ["Hf", 0.0321, 0.1862, 0.8445], ["O", 0.6017, 0.6303, 0.8947], ["O", 0.1186, 0.6651, 0.7763], ["Si", 0.9291, 0.8929, 0.5729], ["Si", 0.3356, 0.8739, 0.6511], ["Hf", 0.4282, 0.4141, 0.508], ["O", 0.66, 0.5911, 0.6714], ["O", 0.3777, 0.9967, 0.6647], ["O", 0.4378, 0.0393, 0.5339], ["Hf", 0.4403, 0.9539, 0.858], ["O", 0.1387, 0.0956, 0.7487], ["O", 0.6316, 0.6172, 0.4555], ["O", 0.9395, 0.2895, 0.6565], ["O", 0.3512, 0.8641, 0.9774], ["O", 0.4362, 0.3684, 0.642], ["Si", 0.9975, 0.4842, 0.8672], ["Hf", 0.3875, 0.6804, 0.5591], ["O", 0.0955, 0.4985, 0.7214], ["O", 0.1193, 0.4971, 0.5681], ["Hf", 0.5563, 0.7079, 0.6373]]}, "structure_after_r2scan": {"lattice_angstrom": [[11.782, 0.0, 0.0], [0.0, 11.782, 0.0], [0.0, 0.0, 34.704]], "sites_fractional": [["Ga", 0.0014, 0.029, 0.4231], ["In", 0.252, 0.2361, 0.4333], ["Ga", 0.0203, 0.5039, 0.4211], ["In", 0.2057, 0.7226, 0.4232], ["Ga", 0.4934, 0.9813, 0.4121], ["In", 0.8047, 0.2435, 0.4293], ["Ga", 0.5227, 0.5055, 0.4237], ["In", 0.7422, 0.7316, 0.4295], ["As", 0.1326, 0.3659, 0.3836], ["As", 0.3879, 0.1328, 0.3826], ["As", 0.1004, 0.8722, 0.3807], ["As", 0.3916, 0.6368, 0.3871], ["As", 0.6325, 0.363, 0.3867], ["As", 0.897, 0.136, 0.3728], ["As", 0.6259, 0.861, 0.38], ["As", 0.885, 0.6243, 0.3834], ["Ga", 0.0141, 0.262, 0.3364], ["In", 0.2468, 0.9971, 0.3414], ["Ga", 0.9945, 0.7475, 0.3387], ["In", 0.2611, 0.5049, 0.3423], ["Ga", 0.5083, 0.2574, 0.3404], ["In", 0.7519, 0.0011, 0.3387], ["Ga", 0.4974, 0.7483, 0.3385], ["In", 0.7494, 0.4971, 0.3413], ["As", 0.1151, 0.125, 0.2971], ["As", 0.385, 0.375, 0.2971], ["As", 0.1151, 0.625, 0.2971], ["As", 0.385, 0.875, 0.2971], ["As", 0.6151, 0.125, 0.2971], ["As", 0.885, 0.375, 0.2971], ["As", 0.6151, 0.625, 0.2971], ["As", 0.885, 0.875, 0.2971], ["Ga", 0.0, 0.0, 0.2546], ["In", 0.25, 0.25, 0.2546], ["Ga", 0.0, 0.5, 0.2546], ["In", 0.25, 0.75, 0.2546], ["Ga", 0.5, 0.0, 0.2546], ["In", 0.75, 0.25, 0.2546], ["Ga", 0.5, 0.5, 0.2546], ["In", 0.75, 0.75, 0.2546], ["As", 0.1151, 0.375, 0.2122], ["As", 0.385, 0.125, 0.2122], ["As", 0.1151, 0.875, 0.2122], ["As", 0.385, 0.625, 0.2122], ["As", 0.6151, 0.375, 0.2122], ["As", 0.885, 0.125, 0.2122], ["As", 0.6151, 0.875, 0.2122], ["As", 0.885, 0.625, 0.2122], ["Ga", 0.0, 0.25, 0.1697], ["In", 0.25, 0.0, 0.1697], ["Ga", 0.0, 0.75, 0.1697], ["In", 0.25, 0.5, 0.1697], ["Ga", 0.5, 0.25, 0.1697], ["In", 0.75, 0.0, 0.1697], ["Ga", 0.5, 0.75, 0.1697], ["In", 0.75, 0.5, 0.1697], ["As", 0.1151, 0.125, 0.1273], ["As", 0.385, 0.375, 0.1273], ["As", 0.1151, 0.625, 0.1273], ["As", 0.385, 0.875, 0.1273], ["As", 0.6151, 0.125, 0.1273], ["As", 0.885, 0.375, 0.1273], ["As", 0.6151, 0.625, 0.1273], ["As", 0.885, 0.875, 0.1273], ["Ga", 0.0023, 0.9994, 0.0845], ["In", 0.2459, 0.251, 0.0852], ["Ga", 0.9956, 0.5016, 0.0851], ["In", 0.2453, 0.7541, 0.083], ["Ga", 0.5018, 0.9985, 0.085], ["In", 0.7495, 0.2498, 0.0857], ["Ga", 0.4935, 0.5073, 0.086], ["In", 0.7397, 0.7594, 0.084], ["As", 0.1098, 0.3765, 0.0422], ["As", 0.3721, 0.1103, 0.0455], ["As", 0.1094, 0.8776, 0.039], ["As", 0.3854, 0.6305, 0.0413], ["As", 0.6067, 0.3772, 0.0456], ["As", 0.8763, 0.1164, 0.043], ["As", 0.6091, 0.8822, 0.0375], ["As", 0.8781, 0.6309, 0.0446], ["Ga", 0.9665, 0.266, 0.0067], ["In", 0.2584, 0.9841, 0.9947], ["Ga", 0.977, 0.7587, 0.9992], ["In", 0.2592, 0.4915, 0.0027], ["Ga", 0.4781, 0.2498, 0.0119], ["In", 0.7753, 0.9703, 0.9953], ["Ga", 0.469, 0.7767, 0.9958], ["In", 0.7391, 0.5048, 0.0053], ["Si", 0.6743, 0.5533, 0.4999], ["O", 0.2145, 0.8325, 0.6292], ["O", 0.7404, 0.0723, 0.6484], ["O", 0.3541, 0.5043, 0.5356], ["O", 0.7271, 0.4725, 0.939], ["O", 0.3272, 0.1612, 0.6838], ["Hf", 0.3318, 0.1416, 0.5319], ["O", 0.3813, 0.6607, 0.8984], ["Si", 0.0196, 0.3588, 0.5643], ["O", 0.4569, 0.9413, 0.4591], ["O", 0.7721, 0.2972, 0.4838], ["Si", 0.1695, 0.5498, 0.8136], ["Si", 0.8843, 0.98, 0.7204], ["O", 0.9106, 0.9645, 0.5459], ["O", 0.4796, 0.4011, 0.7941], ["O", 0.4199, 0.7595, 0.6236], ["O", 0.2551, 0.6407, 0.8327], ["Si", 0.5926, 0.3866, 0.7685], ["O", 0.2049, 0.2905, 0.6374], ["Si", 0.1649, 0.1916, 0.6071], ["Si", 0.1317, 0.5517, 0.5996], ["Hf", 0.2619, 0.733, 0.7486], ["Hf", 0.877, 0.388, 0.9335], ["Hf", 0.7484, 0.3177, 0.8509], ["Si", 0.7531, 0.6779, 0.5699], ["Hf", 0.2839, 0.557, 0.6848], ["O", 0.69, 0.3056, 0.7912], ["Si", 0.6761, 0.8263, 0.7123], ["O", 0.3677, 0.356, 0.9886], ["O", 0.2334, 0.0163, 0.5087], ["O", 0.1585, 0.8403, 0.7734], ["O", 0.7051, 0.064, 0.511], ["Si", 0.1313, 0.1836, 0.7502], ["O", 0.0799, 0.2117, 0.7059], ["O", 0.2924, 0.8364, 0.8632], ["Hf", 0.8503, 0.2282, 0.7691], ["O", 0.789, 0.5592, 0.5916], ["O", 0.932, 0.3984, 0.448], ["O", 0.8006, 0.2543, 0.9038], ["O", 0.5287, 0.3443, 0.7282], ["O", 0.9677, 0.0205, 0.6863], ["O", 0.0259, 0.9358, 0.4732], ["O", 0.0664, 0.8323, 0.5731], ["Si", 0.642, 0.1658, 0.6425], ["O", 0.587, 0.4558, 0.5116], ["Hf", 0.7221, 0.9146, 0.6295], ["O", 0.9273, 0.5919, 0.7335], ["Hf", 0.77, 0.5526, 0.715], ["O", 0.3221, 0.7432, 0.6906], ["Hf", 0.3368, 0.393, 0.7618], ["O", 0.6178, 0.1876, 0.5975], ["O", 0.1559, 0.6745, 0.8984], ["O", 0.6652, 0.2891, 0.6624], ["O", 0.6779, 0.6549, 0.5318], ["O", 0.1973, 0.5185, 0.6381], ["O", 0.1847, 0.1392, 0.8606], ["O", 0.6696, 0.4929, 0.7552], ["O", 0.223, 0.0887, 0.9502], ["O", 0.0061, 0.4981, 0.9113], ["O", 0.1557, 0.0723, 0.4404], ["O", 0.4779, 0.231, 0.5328], ["O", 0.881, 0.8828, 0.6163], ["Si", 0.6102, 0.4807, 0.9112], ["Si", 0.0612, 0.5808, 0.7325], ["Si", 0.3185, 0.286, 0.6644], ["O", 0.859, 0.3568, 0.7302], ["O", 0.4169, 0.0553, 0.8873], ["O", 0.6208, 0.3883, 0.8769], ["Hf", 0.5463, 0.4002, 0.6739], ["O", 0.2467, 0.2481, 0.759], ["Si", 0.8672, 0.3925, 0.4899], ["O", 0.4884, 0.9687, 0.8052], ["O", 0.141, 0.6638, 0.7069], ["O", 0.5338, 0.8188, 0.8854], ["Si", 0.873, 0.1433, 0.9244], ["O", 0.8535, 0.2024, 0.8261], ["O", 0.719, 0.7041, 0.725], ["O", 0.9524, 0.2327, 0.9514], ["O", 0.9588, 0.9099, 0.7508], ["O", 0.0048, 0.5963, 0.6104], ["Si", 0.0738, 0.9467, 0.7746], ["O", 0.117, 0.5944, 0.4466], ["O", 0.3104, 0.3841, 0.6985], ["Si", 0.4219, 0.0607, 0.6867], ["O", 0.8874, 0.0944, 0.4549], ["Hf", 0.2882, 0.1472, 0.9039], ["O", 0.2066, 0.6554, 0.581], ["O", 0.7852, 0.8443, 0.4697], ["O", 0.2319, 0.4346, 0.8035], ["O", 0.4432, 0.5529, 0.6663], ["O", 0.8075, 0.5139, 0.4991], ["O", 0.2368, 0.8513, 0.4668], ["O", 0.2939, 0.2592, 0.4912], ["Si", 0.511, 0.7029, 0.9095], ["O", 0.323, 0.562, 0.7436], ["O", 0.447, 0.7306, 0.5137], ["O", 0.88, 0.4917, 0.6622], ["O", 0.4395, 0.0275, 0.7317], ["O", 0.6396, 0.9605, 0.5846], ["O", 0.785, 0.0706, 0.9474], ["O", 0.107, 0.0968, 0.6349], ["O", 0.5375, 0.708, 0.9549], ["Si", 0.2715, 0.7052, 0.8747], ["Si", 0.4325, 0.3356, 0.9465], ["Si", 0.107, 0.5932, 0.9325], ["O", 0.8652, 0.7471, 0.5574], ["O", 0.6144, 0.8173, 0.6701], ["Si", 0.022, 0.1327, 0.6692], ["O", 0.2731, 0.1454, 0.5845], ["O", 0.9296, 0.3905, 0.5982], ["O", 0.5169, 0.2336, 0.9606], ["Hf", 0.3779, 0.8792, 0.5043], ["O", 0.035, 0.9999, 0.815], ["O", 0.7883, 0.901, 0.7006], ["Si", 0.1584, 0.9675, 0.4731], ["O", 0.6067, 0.8892, 0.7455], ["O", 0.3991, 0.8178, 0.7605], ["Si", 0.1908, 0.7974, 0.5848], ["O", 0.0547, 0.5312, 0.838], ["O", 0.426, 0.4192, 0.4521], ["O", 0.2019, 0.5097, 0.9481], ["O", 0.8699, 0.8408, 0.977], ["O", 0.6864, 0.7416, 0.6049], ["Hf", 0.9701, 0.3662, 0.6892], ["O", 0.9495, 0.0876, 0.8917], ["O", 0.5029, 0.4518, 0.9381], ["O", 0.8553, 0.4429, 0.8625], ["O", 0.024, 0.2209, 0.7788], ["O", 0.0752, 0.2377, 0.5752], ["O", 0.5348, 0.1042, 0.6658], ["O", 0.8788, 0.3953, 0.9896], ["O", 0.9609, 0.361, 0.523], ["O", 0.0364, 0.6584, 0.9642], ["Si", 0.4815, 0.9275, 0.7611], ["O", 0.0315, 0.3151, 0.8668], ["Hf", 0.5961, 0.0904, 0.5514], ["O", 0.5177, 0.5904, 0.5893], ["Si", 0.8949, 0.513, 0.6154], ["Hf", 0.8412, 0.9789, 0.4944], ["O", 0.3488, 0.3017, 0.9123], ["O", 0.8272, 0.0901, 0.7412], ["O", 0.2929, 0.8238, 0.5557], ["Hf", 0.0272, 0.1439, 0.8452], ["O", 0.598, 0.6053, 0.8932], ["O", 0.1212, 0.6112, 0.7745], ["Si", 0.9312, 0.8595, 0.5739], ["Si", 0.334, 0.825, 0.6526], ["Hf", 0.4354, 0.3859, 0.5071], ["O", 0.6567, 0.5387, 0.6697], ["O", 0.3727, 0.95, 0.6648], ["O", 0.4449, 0.0113, 0.5359], ["Hf", 0.4349, 0.9217, 0.8573], ["O", 0.1408, 0.0475, 0.7508], ["O", 0.6368, 0.5966, 0.4557], ["O", 0.9394, 0.234, 0.6562], ["O", 0.3562, 0.8567, 0.9755], ["O", 0.4321, 0.3205, 0.6418], ["Si", 0.9957, 0.4436, 0.8659], ["Hf", 0.3908, 0.6497, 0.5588], ["O", 0.0954, 0.4548, 0.7161], ["O", 0.1208, 0.4528, 0.5677], ["Hf", 0.5579, 0.6618, 0.6374]]}, "definitions": "The barrier for holes is the channel's valence edge less the insulator's, and that for electrons is the insulator's conduction edge less the channel's. By our own rule, the glass's valence edge passes over one filled level for every 20 anions, which in oxides usually puts it 0.2 to 0.7 eV under the highest, and with nitrogen can put it further. Its conduction edge passes over up to as many empty levels that are spread over fewer than ten atoms.", "run_times": ["r²SCAN and HSE06 on the channel's crystal in our DFT code (8 atoms): 279 s on 16 vCPUs (AMD EPYC).", "melt, quench and vibrations of the glass with PET-MAD, 6 runs (105 atoms): 2,410 to 2,754 s each on 4 vCPUs (AMD EPYC).", "r²SCAN relaxation of the glass in our DFT code, 6 runs (105 atoms): 123 to 707 s each on 16 vCPUs (AMD EPYC, Intel Xeon).", "levels of the glass in our DFT code, once with HSE06 and twice with dielectric-dependent PBE0, 6 runs (105 atoms): 325 to 522 s each on 16 vCPUs (AMD EPYC).", "melt and quench of the insulator on the channel with PET-MAD, 10 runs (250 atoms): 879 to 1,473 s each on 16 vCPUs (AMD EPYC, Intel Xeon).", "r²SCAN relaxation of the stack in our DFT code, 10 runs (250 atoms): 295 to 1,118 s each on 16 vCPUs (AMD EPYC, Intel Xeon)."]}